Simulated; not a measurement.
{"formula": "Ba6Co25S27", "space_group": "P-1", "property": "band gap and magnetic moments under pressure", "method": {"name": "r²SCAN, from cells of slightly less and more volume with the shape and atoms relaxed, at 0 K", "program": "dft", "known_error": "In our tests of r²SCAN on nine mostly stiff crystals without moments, the gap's dE/d ln V was on average 1.0 eV from the measured one and its dE/dP 7 meV per GPa, though a soft crystal's error per GPa can be many times that, and those tests say nothing of a magnet's slopes."}, "notes": ["The remaining notes are on the crystal's structure and ground state.", "r²SCAN's large moments can open a gap in a chalcogenide or pnictide of Fe, Co or Ni that is really a metal, as FeSe is, though a real gap may also be over twice as wide.", "r²SCAN can choose the wrong magnetic order, or give one to a crystal that really has none.", "r²SCAN puts the magnetic metals Cr, Fe and Co too low in energy beside many of their compounds, so this crystal's energy above the hull may be too high."], "caution": "Some of these results are doubtful; see the notes after them.", "values": {"gap_slope_with_pressure_meV_per_GPa": -8.2, "gap_slope_with_log_volume_eV": 0.41, "least_direct_gap_slope_with_log_volume_eV": -0.11, "log_moment_slope_with_log_volume": 1.0, "hydrostatic_bulk_modulus_GPa": 49.5}, "structure": {"cell": {"a": 10.113, "b": 10.195, "c": 10.224, "alpha": 90.34, "beta": 90.41, "gamma": 90.46}, "sites": [["Ba", "2i", 0.1942, 0.495, 0.4968], ["Ba", "2i", 0.499, 0.5015, 0.1958], ["Ba", "2i", 0.4987, 0.8049, 0.5038], ["Co", "1a", 0, 0, 0], ["Co", "2i", 0.1231, 0.1282, 0.3701], ["Co", "2i", 0.1264, 0.1308, 0.6373], ["Co", "2i", 0.1271, 0.3569, 0.1292], ["Co", "2i", 0.1268, 0.6324, 0.1305], ["Co", "2i", 0.1392, 0.3505, 0.8635], ["Co", "2i", 0.1386, 0.6481, 0.8703], ["Co", "2i", 0.1404, 0.871, 0.3546], ["Co", "2i", 0.1409, 0.8658, 0.6481], ["Co", "2i", 0.3554, 0.8595, 0.1265], ["Co", "2i", 0.357, 0.1374, 0.8699], ["Co", "2i", 0.3623, 0.875, 0.8695], ["Co", "2i", 0.3651, 0.1242, 0.1301], ["S", "1h", 0.5, 0.5, 0.5], ["S", "2i", 0.0007, 0.9988, 0.2374], ["S", "2i", 0.0047, 0.7652, 0.0021], ["S", "2i", 0.0062, 0.5002, 0.7542], ["S", "2i", 0.0073, 0.7544, 0.4983], ["S", "2i", 0.2361, 0.0003, 0.9978], ["S", "2i", 0.2426, 0.0009, 0.5018], ["S", "2i", 0.2444, 0.4984, 0.9999], ["S", "2i", 0.2709, 0.2681, 0.2709], ["S", "2i", 0.279, 0.7187, 0.2762], ["S", "2i", 0.2824, 0.2752, 0.7169], ["S", "2i", 0.2846, 0.72, 0.7243], ["S", "2i", 0.4995, 0.7591, 0.9955], ["S", "2i", 0.4991, 0.9944, 0.2441]], "relaxed_in": "r²SCAN", "starting_structure": "a measured one from the Crystallography Open Database"}, "ground_state": {"method": "r²SCAN", "program": "dft", "energy_above_hull_meV_per_atom": 63, "band_gap_eV": 0.12, "magnetic_order": "ferrimagnetic"}, "notes_on_the_results": {"notes": ["With 1% less and more volume (steps of 0.01 in ln V), and the shape and atoms relaxed, in the same magnetic order, the pressure changes by +0.50 and −0.49 GPa, which is a bulk modulus of 49.5 GPa. Each 1% of volume changes a by 0.34%, b by 0.34% and c by 0.32%, and the angles too.", "The r²SCAN gap changes by −4 meV when squeezed and by +4 meV when stretched, so dE/d ln V is 0.41 eV and dE/dP is −8.2 meV per GPa.", "The least direct gap changes by +1 meV when squeezed and by −1 meV when stretched, so its dE/d ln V is −0.11 eV and its dE/dP is 2.2 meV per GPa.", "The integral of the spin density's size, which is 0.87 μB per atom, changes by −1.02% when squeezed and by +0.98% when stretched, so d ln m/d ln V is 1.00. The net moment changes by −0.001 and 0.000 μB per formula unit.", "A slope of under 1 eV in the volume is within the method's error, so even its sign is unsure.", "The remaining notes are on the crystal's structure and ground state.", "The crystal's relaxation began in space group Pm-3m with 58 atoms in the primitive cell, and didn't keep that symmetry."]}, "run_times": {"this_property": ["r²SCAN relaxation in a fixed cell, 9 runs (58 atoms, 36 k-points, spin-polarised): from 2.1 min (1 step) to 9.1 min (6 steps) on 16 vCPUs (AMD EPYC), summing to 56 min.", "r²SCAN single point with band energies, 3 runs (58 atoms, 36 k-points, bands at 88 k-points, spin-polarised): 3.9 to 5.3 min each on 16 vCPUs (AMD EPYC), summing to 14 min.", "Together these used 19 vCPU-hours."]}}